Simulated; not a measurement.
{"material": "amorphous SiO₂/largely crystalline HfO₂ with an oxide layer of Y", "family": "dipole layers between amorphous silica and largely crystalline hafnia", "design": {"dopant": "Y", "codopant": null, "share": 50}, "added_cations_1e14_per_cm2": {"Y": 7.26}, "method": "Learned potentials made this structure. NEP89 quenched the two films, and PET-MAD relaxed them, and then, with every mass set to 25 u, melted the middle of the stack at 5000 K, held it at 3200 K for 4.5 ps, cooled it to 1400 K in 9 ps and then to 100 K, and relaxed it. r²SCAN at 500 eV (PAW, Γ point, dipole correction) then relaxed it for up to 12 steps, towards 0.12 eV/Å. Atoms tagged 0 stayed where the potentials put them, and those tagged 2 moved as one body. The undoped stacks' and crystalline oxides' values were calculated beforehand in the DFT code, with the same PAW files. A threshold shift is the vacuum step of a blank, which is the same stack with a layer of HfO₂, less this stack's.", "check_against_measurements": "This method missed its check: for six elements, differences between mean shifts were 0.32 V off, where 0.25 was allowed and predicting no change gives 0.44. That supports a large change's direction, and not its size. The other quantities are unchecked. Measured with Y alone, in other stacks: −0.14 V for 0.1 nm of its oxide, and −0.22 V for 0.7 nm (Zheng et al., IEEE Transactions on Electron Devices, 2022).", "limits": "There is no silicon channel, gate metal or fixed charge, and the layer was put at the interface by hand. The potentials have no explicit long-range electrostatics. PET-MAD's energies favour large dipoles more than r²SCAN's do, so it probably exaggerates differences between layers. The slab's free faces can set its gap. The melt's height is fixed by an assumed volume for each oxide, which the added thickness mostly repeats.", "note": "This is one small glass. Its step scatters from glass to glass by 0.6 to 1.2 V, depending on the layer, so only the mean of many is a prediction. A state's shares are as the DFT code divides it among the atoms, and another division would give other shares.", "zero_of_the_shifts": "The blank only adds HfO₂ to HfO₂, which should shift nothing, yet its vacuum step lies 0.26 ± 0.05 V from that of the stack with no layer, for an unknown cause. So the zero of these shifts is unsure by about that much, and those from the blank were mostly more negative than the measured ones.", "threshold_shift_of_all_cells_V": {"mean": -0.468, "standard_error": 0.07, "cells": 128, "mean_from_the_stack_with_no_layer": -0.203}, "r2SCAN": {"vacuum_step_hafnia_less_silica_eV": -1.108, "slab_gap_eV": 4.023, "highest_filled_state_shares": {"Si": 0.03, "O": 0.95, "Hf": 0.0, "Y": 0.02}, "lowest_empty_state_shares": {"Si": 0.0, "O": 0.39, "Hf": 0.38, "Y": 0.22}, "threshold_shift_V": -0.265, "largest_force_left_eV_per_angstrom": 0.043, "dopants": {"Y": {"effective_coordination_number": 5.34, "oxygen_bond_angstrom": 2.264, "share_of_its_oxygens_on_Si": 0.39, "share_of_its_oxygens_on_Hf": 0.67}}, "Si_O_Si_bridges": 39, "oxygens_on_one_Si": 18, "O_O_bonds": 0}, "structure_from_the_learned_potentials": {"cell_angstrom": [10.5, 10.5, 29.0], "elements": "Si Si Si O Si O Si O O O O Si Si Si Si O O Si O Si Si O O Si O Si O O Si O O Si O Si O Si Si O Si Si Si O O O O O O O O Si O O O O Si O O O O O O O O O O O O O O O O O O Hf Hf O O O O O O O O O Hf O O O O O O O O Hf O O O Hf O Hf O O Hf O Hf Hf Hf O O O Hf O O Hf Hf O O Hf O O Hf Hf O O O Hf Hf O O Hf Hf O Hf O O O O Hf Hf O O Hf O O Y O Y O Y O O Y Y O O Y O O O O O Y Y O", "tags": "10111100011101110101110110100110100001000111000001010100100100000101011121111211211122212221211122121122112222222211222211212111121121211212122111111111111111111111", "positions_angstrom": [[1.917, 8.586, 12.987], [4.583, 10.281, 6.063], [4.605, 6.076, 10.497], [0.644, 0.725, 10.969], [6.282, 9.646, 14.148], [8.18, 4.152, 10.054], [7.96, 3.932, 8.448], [3.571, 0.845, 5.305], [2.392, 4.998, 7.567], [2.551, 1.374, 12.569], [5.68, 6.934, 9.591], [7.352, 6.961, 13.439], [2.43, 1.911, 5.822], [2.243, 0.499, 11.276], [4.522, 3.174, 10.346], [3.044, 0.742, 9.862], [4.439, 0.126, 7.666], [5.99, 1.995, 12.886], [9.932, 1.533, 7.321], [8.638, 5.295, 11.137], [9.859, 10.33, 10.618], [1.61, 7.054, 12.554], [4.771, 2.489, 8.843], [1.342, 7.768, 18.194], [5.254, 4.609, 10.296], [3.667, 1.329, 8.467], [3.117, 6.258, 9.712], [2.744, 3.464, 5.393], [8.448, 7.494, 6.619], [6.455, 8.328, 13.184], [2.452, 9.428, 11.702], [3.612, 7.319, 6.35], [4.038, 4.638, 15.407], [7.721, 10.218, 5.881], [0.664, 5.128, 5.701], [2.115, 6.365, 8.398], [6.062, 6.389, 8.088], [8.753, 7.548, 14.071], [2.249, 4.91, 5.942], [8.604, 1.15, 8.175], [9.87, 1.815, 5.717], [5.409, 2.263, 11.401], [10.365, 8.93, 9.955], [8.998, 6.66, 10.317], [9.361, 3.34, 5.38], [0.924, 1.578, 5.252], [7.606, 2.42, 7.99], [9.434, 7.773, 7.897], [8.337, 8.736, 5.579], [9.967, 7.494, 9.365], [4.711, 6.505, 7.228], [2.975, 3.494, 10.662], [7.852, 10.403, 7.494], [6.29, 0.41, 13.131], [9.651, 4.77, 6.123], [9.295, 4.494, 7.696], [0.731, 6.449, 9.223], [6.132, 10.405, 5.536], [3.072, 6.178, 5.293], [7.552, 5.899, 12.204], [4.128, 8.732, 5.763], [7.008, 7.414, 7.313], [8.808, 6.131, 5.789], [6.715, 4.896, 8.078], [2.352, 7.602, 7.359], [10.278, 7.572, 17.999], [8.712, 0.802, 5.138], [2.979, 8.457, 14.254], [2.51, 1.845, 7.449], [8.937, 0.763, 9.676], [6.603, 6.142, 14.62], [4.891, 2.509, 13.965], [8.691, 1.712, 23.789], [8.968, 6.785, 19.552], [3.364, 10.318, 19.632], [4.525, 6.412, 17.983], [0.701, 2.855, 15.457], [8.661, 3.462, 21.834], [4.497, 5.225, 20.216], [7.347, 7.078, 18.379], [1.006, 8.698, 23.862], [2.062, 8.627, 19.461], [10.14, 5.156, 20.256], [6.955, 3.121, 19.057], [4.815, 5.2, 22.319], [8.694, 8.704, 23.798], [8.658, 10.451, 21.842], [9.252, 5.229, 17.947], [5.935, 3.453, 22.022], [3.445, 1.704, 23.801], [8.664, 6.962, 21.833], [4.514, 1.558, 20.086], [0.691, 6.956, 22.033], [9.039, 0.028, 19.564], [7.616, 5.253, 20.085], [2.154, 8.415, 16.956], [3.446, 8.695, 23.789], [7.405, 6.953, 23.415], [9.726, 1.797, 20.185], [10.071, 5.208, 22.32], [10.061, 0.168, 17.779], [4.605, 8.723, 20.175], [7.399, 3.458, 23.415], [3.412, 6.934, 21.841], [3.634, 7.032, 19.735], [0.951, 1.634, 17.343], [10.071, 8.703, 22.332], [3.405, 10.457, 21.844], [3.406, 3.444, 21.835], [3.444, 5.191, 23.795], [10.071, 1.706, 22.327], [1.004, 1.706, 23.857], [1.001, 5.206, 23.853], [7.402, 10.455, 23.423], [3.19, 5.058, 17.144], [9.1, 4.641, 15.211], [0.683, 3.456, 22.036], [2.156, 10.451, 23.432], [6.255, 8.701, 23.846], [0.684, 10.453, 22.049], [8.9, 3.666, 19.525], [5.733, 1.742, 18.258], [6.25, 5.204, 23.844], [4.259, 0.023, 17.844], [8.691, 5.212, 23.786], [6.142, 5.162, 18.753], [3.313, 9.678, 15.997], [9.902, 4.598, 11.901], [1.967, 1.232, 19.08], [2.154, 6.947, 23.426], [0.073, 4.464, 16.58], [2.305, 0.864, 15.959], [4.814, 1.705, 22.325], [9.568, 8.712, 20.203], [6.252, 1.71, 23.848], [7.363, 0.424, 18.564], [6.447, 2.028, 16.434], [4.822, 8.699, 22.322], [9.277, 9.625, 13.756], [5.93, 10.454, 22.038], [4.449, 3.547, 18.105], [2.155, 3.452, 23.424], [5.937, 6.95, 22.024], [2.042, 6.303, 18.646], [9.557, 3.148, 13.711], [1.629, 5.659, 16.018], [2.718, 2.585, 14.249], [6.716, 4.908, 16.919], [3.16, 6.159, 13.965], [4.232, 6.264, 12.037], [7.329, 2.87, 13.337], [6.182, 3.941, 15.101], [8.295, 0.921, 16.435], [2.031, 4.396, 13.308], [9.383, 1.023, 14.506], [1.637, 5.074, 11.355], [9.692, 2.74, 17.62], [8.948, 9.968, 11.89], [1.757, 3.626, 17.834], [7.625, 9.699, 15.128], [0.672, 9.34, 13.694], [8.049, 6.497, 16.358], [2.958, 3.161, 19.716], [5.094, 9.689, 15.199]]}, "structure_after_r2SCAN": {"cell_angstrom": [10.5, 10.5, 29.0], "elements": "Si Si Si O Si O Si O O O O Si Si Si Si O O Si O Si Si O O Si O Si O O Si O O Si O Si O Si Si O Si Si Si O O O O O O O O Si O O O O Si O O O O O O O O O O O O O O O O O O Hf Hf O O O O O O O O O Hf O O O O O O O O Hf O O O Hf O Hf O O Hf O Hf Hf Hf O O O Hf O O Hf Hf O O Hf O O Hf Hf O O O Hf Hf O O Hf Hf O Hf O O O O Hf Hf O O Hf O O Y O Y O Y O O Y Y O O Y O O O O O Y Y O", "tags": "10111100011101110101110110100110100001000111000001010100100100000101011121111211211122212221211122121122112222222211222211212111121121211212122111111111111111111111", "positions_angstrom": [[2.015, 8.484, 12.908], [4.583, 10.281, 6.063], [4.617, 6.061, 10.489], [0.704, 0.685, 10.982], [6.44, 9.664, 13.982], [8.188, 4.134, 10.044], [7.96, 3.932, 8.448], [3.571, 0.845, 5.305], [2.392, 4.998, 7.567], [2.696, 1.206, 12.547], [5.674, 6.94, 9.588], [7.442, 6.945, 13.376], [2.43, 1.911, 5.822], [2.306, 0.393, 11.242], [4.604, 3.159, 10.342], [3.062, 0.689, 9.83], [4.439, 0.126, 7.666], [6.206, 1.971, 12.748], [9.932, 1.533, 7.321], [8.682, 5.28, 11.094], [9.927, 10.3, 10.57], [1.621, 6.961, 12.51], [4.771, 2.489, 8.843], [1.579, 7.657, 18.04], [5.291, 4.612, 10.27], [3.667, 1.329, 8.467], [3.125, 6.23, 9.7], [2.744, 3.464, 5.393], [8.448, 7.494, 6.619], [6.577, 8.307, 13.071], [2.496, 9.302, 11.589], [3.612, 7.319, 6.35], [4.173, 4.51, 15.257], [7.721, 10.218, 5.881], [0.664, 5.128, 5.701], [2.115, 6.365, 8.398], [6.062, 6.389, 8.088], [8.855, 7.506, 14.001], [2.249, 4.91, 5.942], [8.604, 1.15, 8.175], [9.87, 1.815, 5.717], [5.593, 2.245, 11.28], [10.454, 8.92, 9.89], [8.998, 6.67, 10.294], [9.361, 3.34, 5.38], [0.924, 1.578, 5.252], [7.606, 2.42, 7.99], [9.434, 7.773, 7.897], [8.337, 8.736, 5.579], [9.987, 7.485, 9.35], [4.711, 6.505, 7.228], [3.067, 3.427, 10.728], [7.852, 10.403, 7.494], [6.528, 0.389, 12.932], [9.651, 4.77, 6.123], [9.295, 4.494, 7.696], [0.73, 6.422, 9.212], [6.132, 10.405, 5.536], [3.072, 6.178, 5.293], [7.603, 5.85, 12.172], [4.128, 8.732, 5.763], [7.008, 7.414, 7.313], [8.808, 6.131, 5.789], [6.715, 4.896, 8.078], [2.352, 7.602, 7.359], [10.517, 7.462, 17.836], [8.712, 0.802, 5.138], [3.113, 8.336, 14.133], [2.51, 1.845, 7.449], [8.996, 0.762, 9.666], [6.718, 6.135, 14.571], [5.08, 2.443, 13.819], [8.945, 1.593, 23.615], [9.203, 6.67, 19.395], [3.607, 10.203, 19.47], [4.748, 6.29, 17.821], [0.875, 2.74, 15.379], [8.914, 3.344, 21.66], [4.745, 5.113, 20.048], [7.576, 6.98, 18.239], [1.26, 8.579, 23.688], [2.301, 8.53, 19.296], [10.384, 5.028, 20.086], [7.16, 3.03, 18.903], [5.069, 5.082, 22.145], [8.948, 8.586, 23.624], [8.912, 10.333, 21.668], [9.451, 5.136, 17.81], [6.189, 3.335, 21.848], [3.699, 1.586, 23.627], [8.917, 6.844, 21.659], [4.754, 1.444, 19.922], [0.944, 6.838, 21.859], [9.25, -0.088, 19.393], [7.848, 5.146, 19.948], [2.401, 8.276, 16.798], [3.7, 8.577, 23.615], [7.658, 6.835, 23.241], [9.954, 1.667, 20.016], [10.324, 5.09, 22.146], [10.258, 0.074, 17.603], [4.849, 8.61, 20.001], [7.653, 3.339, 23.241], [3.665, 6.815, 21.667], [3.869, 6.926, 19.57], [1.147, 1.54, 17.22], [10.325, 8.585, 22.158], [3.659, 10.338, 21.67], [3.66, 3.326, 21.661], [3.698, 5.073, 23.621], [10.325, 1.587, 22.153], [1.258, 1.588, 23.683], [1.255, 5.088, 23.679], [7.656, 10.337, 23.249], [3.412, 4.925, 17.033], [9.343, 4.598, 15.076], [0.937, 3.337, 21.862], [2.409, 10.333, 23.258], [6.509, 8.583, 23.672], [0.938, 10.335, 21.875], [9.108, 3.548, 19.387], [5.949, 1.644, 18.092], [6.504, 5.086, 23.67], [4.471, -0.096, 17.672], [8.945, 5.094, 23.612], [6.387, 5.063, 18.602], [3.494, 9.612, 15.851], [9.979, 4.593, 11.794], [2.204, 1.117, 18.93], [2.408, 6.829, 23.252], [0.272, 4.375, 16.471], [2.489, 0.783, 15.842], [5.068, 1.587, 22.151], [9.809, 8.603, 20.027], [6.506, 1.592, 23.674], [7.575, 0.351, 18.405], [6.641, 1.978, 16.278], [5.076, 8.581, 22.148], [9.416, 9.572, 13.674], [6.184, 10.336, 21.864], [4.647, 3.418, 17.938], [2.409, 3.333, 23.25], [6.19, 6.832, 21.85], [2.272, 6.197, 18.511], [9.831, 3.118, 13.58], [1.829, 5.572, 15.918], [2.906, 2.492, 14.157], [6.948, 4.794, 16.772], [3.107, 6.034, 13.959], [4.22, 6.192, 12.028], [7.53, 2.856, 13.207], [6.351, 3.899, 14.941], [8.51, 0.922, 16.288], [1.947, 4.242, 13.266], [9.556, 0.983, 14.347], [1.687, 5.015, 11.298], [9.881, 2.656, 17.497], [9.031, 9.865, 11.824], [1.96, 3.525, 17.711], [7.745, 9.701, 15.008], [0.807, 9.263, 13.648], [8.265, 6.414, 16.215], [3.18, 3.035, 19.572], [5.191, 9.783, 14.942]]}, "run_times": ["melt and quench of 2 cells with the learned potential PET-MAD, 64 runs (164 atoms): 2,638 to 8,267 s each on 4 vCPUs (AMD EPYC, Intel Xeon).", "r²SCAN relaxation, 128 runs (164 atoms): 107 to 719 s each on 16 vCPUs (AMD EPYC, Intel Xeon).", "HSE06 single point, 4 runs (164 atoms): 399 to 619 s each on 16 vCPUs (AMD EPYC, Intel Xeon)."]}